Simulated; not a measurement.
{"formula": "SrNiCuIn", "space_group": "R3m", "property": "plasma frequency and Fermi velocity", "method": {"name": "r²SCAN", "program": "The DFT code and BoltzTraP2 26.3.1", "known_error": "In our tests on 28 metals, its plasma frequencies missed the measured ones by 13% in the median and were mostly too high, most of all in the magnets Fe and FeSn, at 1.7 and 2.6 times the measured."}, "notes": ["BoltzTraP2 interpolated the bands from 638 irreducible k-points. The sums over the Fermi surface are at 300 K, without spin–orbit coupling. The plasma frequency is Drude's, unscreened. All electrons are taken to have one mean free path λ, which isn't calculated. Correlations that make electrons heavier are left out."], "values": {"plasma_frequency_eV": 5.33, "rms_fermi_velocity_1e5_m_per_s": 6.93, "resistivity_times_mean_free_path_1e-16_ohm_m2": 12.6, "lowest_plasma_frequency_eV": 3.05, "highest_plasma_frequency_eV": 6.16, "resistivity_times_mean_free_path_along_best_axis_1e-16_ohm_m2": 9.74, "resistivity_times_mean_free_path_along_worst_axis_1e-16_ohm_m2": 30.6}, "structure": {"cell": {"a": 4.432, "c": 15.805}, "sites": [["Sr", "3a", 0, 0, 0], ["Ni", "3a", 0, 0, 0.1847], ["Cu", "3a", 0, 0, 0.8114], ["In", "3a", 0, 0, 0.5065]], "relaxed_in": "r²SCAN", "starting_structure": "a calculated one from the Alexandria database"}, "ground_state": {"method": "r²SCAN", "program": "dft", "energy_above_hull_meV_per_atom": 81, "magnetic_order": "none"}, "notes_on_the_results": {"notes": ["The plasma frequency is 6.16 eV in the ab plane and 3.05 along c, with a root mean square of 5.33. On their own k-mesh, these sums have 0.51 states per eV and atom at the Fermi level.", "The resistivity times λ is 9.74 × 10⁻¹⁶ Ω m² in the ab plane and 30.6 along c, with a harmonic mean of 12.6."]}, "run_times": {"this_property": ["r²SCAN single point with band energies, 4 runs (4 atoms, 675 k-points): from 13 s (bands at 101 k-points) to 32 s (bands at 320 k-points) on 4 vCPUs (AMD EPYC), summing to 92 s.", "r²SCAN single point with band energies (4 atoms, 675 k-points, bands at 638 k-points): 12 s on 16 vCPUs (AMD EPYC).", "BoltzTraP2, band interpolation and Boltzmann transport, 3 runs (4 atoms, 4 bands): from 8 s (264 irreducible k-points) to 11 s (638 irreducible k-points) on 4 vCPUs (AMD EPYC), summing to 28 s.", "Together these used 11 vCPU-minutes."]}}